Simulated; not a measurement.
{"formula": "HfZrFeCo", "space_group": "F-43m", "property": "magnetic moments under pressure", "method": {"name": "r²SCAN, from cells of slightly less and more volume with the shape and atoms relaxed, at 0 K", "program": "dft", "known_error": "In our tests of r²SCAN on three strongly magnetic metals, the net moment's fall with pressure was within 12% of the measured one in two of them, but three times too small in YFe₂, and in 29 crystals whose d ln m/d ln V was 1 or more, another meta-GGA found no magnetic order in half, and typically differed by a factor of two in the rest."}, "notes": ["The values leave out spin–orbit coupling.", "The remaining notes are on the crystal's structure and ground state.", "r²SCAN puts the magnetic metals Cr, Fe and Co too low in energy beside many of their compounds, so one that has been made can seem unstable, most of all where that element is among its competing phases.", "r²SCAN can give a metal moments that are too large, or that the real one lacks, and can choose the wrong order."], "structure": {"cell": {"a": 6.352}, "sites": [["Hf", "4a", 0, 0, 0], ["Zr", "4b", 0.5, 0.5, 0.5], ["Fe", "4c", 0.25, 0.25, 0.25], ["Co", "4d", 0.75, 0.75, 0.75]], "relaxed_in": "r²SCAN", "starting_structure": "a calculated one from the Alexandria database"}, "values": {"log_moment_slope_with_log_volume": 2.15, "hydrostatic_bulk_modulus_GPa": 144}, "ground_state": {"method": "r²SCAN", "program": "dft", "energy_above_hull_meV_per_atom": 53, "magnetic_order": "ferromagnetic"}, "notes_on_the_results": {"notes": ["With 2% less and more volume (steps of 0.02 in ln V), and the shape and atoms relaxed, in the same magnetic order, the pressure changes by +3.01 and −2.76 GPa, which is a bulk modulus of 144 GPa.", "The integral of the spin density's size, which is 1.05 μB per atom, changes by −4.30% when squeezed and by +4.31% when stretched, so d ln m/d ln V is 2.15. The net moment changes by −0.008 and +0.009 μB per formula unit."]}, "run_times": {"this_property": ["r²SCAN relaxation in a fixed cell, 3 runs (4 atoms, 15×15×15 k-mesh, spin-polarised, 1 step): 7 to 13 s each on 16 vCPUs, summing to 30 s."]}}